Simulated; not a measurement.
{"formula": "Ni6IrZn3", "space_group": "P2_1/m", "property": "orbital make-up of the electronic states", "method": {"name": "r²SCAN, with Löwdin's projections of the states", "program": "our DFT code", "known_error": "In our tests on 61 crystals, our DFT code and VASP agreed within 0.05 eV on a centre and 1 point on a share nine times in ten, but another choice of orbitals often changes a share by 10 to 60% of itself, and typically moves a centre by 0.1 eV, or by 0.3 for an early metal's d and 0.7 for a metal's p."}, "notes": ["Our DFT code projects the states on free atoms' orbitals, made orthogonal by Löwdin's method, and our own script averages over energy, so counts and shares are approximate.", "A shell's centre is the mean energy of the middle 80% of its filled states, over all its element's atoms, and its marks are the means around their 10% and 90% points. Its count includes its share of the bonds, so a formally empty shell has one too.", "In our tests against measurement (in arXiv:1505.05245 and arXiv:2007.11150), r²SCAN put the d states of Zn and Cd 1.6 to 3.2 eV too high.", "Energies are from the Fermi level, and states are counted down to −12 eV, or −17 for Zn 3d. A shell may have gaps between its marks, so its centre is a mean and needn't be a level. Weight in a distant band can pull a mark far out, and the centre too.", "Densities of states are of both spins, and are converged to about 5%, except beside narrow peaks and in dips. Those at the Fermi level are averaged over about 0.1 eV, so beside a steep edge they take in its tail.", "The rest of the states lies in shells that aren't named, such as most elements' outer s, or in no orbital, as between the atoms. Most metals' empty p shells aren't projected on, so their neighbours' counts and shares take in part of that weight.", "These states are calculated without spin–orbit coupling, which would split Ir 5d."], "caution": "The crystal's structure or ground state is in some doubt; see the notes after the results.", "structure": {"cell": {"a": 7.842, "b": 3.658, "c": 8.043, "beta": 92.17}, "sites": [["Ni", "2e", 0.0494, 0.25, 0.4009], ["Ni", "2e", 0.1512, 0.25, 0.7008], ["Ni", "2e", 0.2546, 0.25, 0.0022], ["Ni", "2e", 0.4491, 0.25, 0.602], ["Ni", "2e", 0.6504, 0.25, 0.1983], ["Ni", "2e", 0.8478, 0.25, 0.7936], ["Ir", "2e", 0.9488, 0.25, 0.1031], ["Zn", "2e", 0.3519, 0.25, 0.3052], ["Zn", "2e", 0.5489, 0.25, 0.8979], ["Zn", "2e", 0.7515, 0.25, 0.4918]], "relaxed_in": "r²SCAN", "starting_structure": "a calculated one from the Alexandria database"}, "values": {"filled_shells": {"Ni 3d": {"electrons_per_atom": 8.9, "centre_eV": -1.9, "lower_mark_eV": -3.8, "upper_mark_eV": -0.7}, "Ir 5d": {"electrons_per_atom": 8.0, "centre_eV": -3.85, "lower_mark_eV": -5.9, "upper_mark_eV": -0.7}, "Zn 3d": {"electrons_per_atom": 10.0, "centre_eV": -7.49, "lower_mark_eV": -8.0, "upper_mark_eV": -6.8}}, "states_at_the_fermi_level_per_eV_per_atom": 0.73, "mean_states_per_eV_per_atom_in_ranges_from_the_fermi_level": {"−1.5 to 0 eV": 1.6, "−0.3 to 0 eV": 0.72, "0 to 0.3 eV": 0.72, "0 to 1.5 eV": 0.49}, "shares_at_the_fermi_level_percent": {"Ni 3d": 71, "Ir 5d": 16, "the rest": 12}, "states_at_the_fermi_level_per_eV_per_atom_of_its_element": {"Ni 3d": 0.86, "Ir 5d": 1.2, "Zn 3d": 0.01}}, "ground_state": {"method": "r²SCAN", "program": "our DFT code", "energy_above_hull_meV_per_atom": 22, "magnetic_order": "antiferromagnetic", "kind_of_order_is_decided_in_this_method": false}, "notes_on_the_results": {"notes": ["Within 1.5 eV of the Fermi level the density of states, per eV and atom and averaged over about 0.1 eV, is highest (2.36) at −1.05 eV. It stays above half of that from −2.98 to −0.48 eV, which reaches beyond those 1.5 eV. Within 1.5 eV of the Fermi level it is lowest (0.30) at the upper end of that range.", "The remaining notes are on the crystal's structure and ground state.", "The magnetic order is undecided, since the lowest states are too close to rank with confidence. DFT often gives a metal weak moments that the real one lacks, so this one's may not be real."]}, "run_times": {"this_property": ["Our DFT code, r²SCAN single point with density of states (40 atoms, 120 k-points, 648-point k-mesh for the density of states, spin-polarised): 14 min on 16 vCPUs (AMD EPYC)."]}}